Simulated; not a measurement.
{"formula": "NaYSiO4", "space_group": "Pnma", "property": "orbital make-up of the electronic states", "method": {"name": "r²SCAN, with Löwdin's projections of the states", "program": "our DFT code", "known_error": "In our tests on 61 crystals, our DFT code and VASP agreed within 0.05 eV on a centre and 1 point on a share nine times in ten, but another choice of orbitals often changes a share by 10 to 60% of itself, and typically moves a centre by 0.1 eV, or by 0.3 for an early metal's d and 0.7 for a metal's p."}, "notes": ["Our DFT code projects the states on free atoms' orbitals, made orthogonal by Löwdin's method, and our own script averages over energy, so counts and shares are approximate.", "A shell's centre is the mean energy of the middle 80% of its filled states, over all its element's atoms, and its marks are the means around their 10% and 90% points. Its count includes its share of the bonds, so a formally empty shell has one too.", "What a shell has below the lowest energy that is counted, as in the 2s bands of N, O and F, is left out, so its count can be short.", "Energies are from the valence-band top, and states are counted down to −12 eV. A shell may have gaps between its marks, so its centre is a mean and needn't be a level. Weight in a distant band can pull a mark far out, and the centre too.", "The shares of the highest filled and the lowest empty state are means over any states that are degenerate with them. Those within 0.3 eV can differ, since a flatter band nearby can outweigh that state.", "The d shell of Y is wide enough to take in part of the neighbours' states, so its weight in the filled states can be too high.", "The remaining notes are on the crystal's structure and ground state.", "The gap in r²SCAN is typically 20 to 30% too narrow, by our tests."], "caution": "Some of these results are doubtful; see the notes after them.", "structure": {"cell": {"a": 11.157, "b": 6.413, "c": 5.125}, "sites": [["Na", "4a", 0, 0, 0], ["Y", "4c", 0.2197, 0.25, 0.499], ["Si", "4c", 0.401, 0.25, 0.9367], ["O", "4c", 0.038, 0.25, 0.6698], ["O", "4c", 0.388, 0.25, 0.2498], ["O", "8d", 0.1704, 0.552, 0.2971]], "relaxed_in": "r²SCAN", "starting_structure": "a measured one from the Crystallography Open Database"}, "values": {"filled_shells": {"Y 4d": {"electrons_per_atom": 1.1, "centre_eV": -2.58, "lower_mark_eV": -4.6, "upper_mark_eV": -0.8}, "Si 3p": {"electrons_per_atom": 0.9, "centre_eV": -3.55, "lower_mark_eV": -4.0, "upper_mark_eV": -2.2}, "O 2p": {"electrons_per_atom": 5.1, "centre_eV": -1.98, "lower_mark_eV": -4.3, "upper_mark_eV": -0.5}}, "shares_within_0.3_eV_of_the_valence_band_top_percent": {"O 2p": 97, "Y 4d": 1, "the rest": 1}, "shares_within_0.3_eV_of_the_conduction_band_bottom_percent": {"Y 4d": 18, "O 2p": 3, "Si 3p": 1, "the rest": 77}, "shares_of_the_highest_filled_state_percent": {"O 2p": 99, "the rest": 1}, "shares_of_the_lowest_empty_state_percent": {"Y 4d": 16, "O 2p": 1, "Si 3p": 1, "the rest": 82}}, "ground_state": {"method": "r²SCAN", "program": "our DFT code", "energy_above_hull_meV_per_atom": 0, "magnetic_order": "none"}, "notes_on_the_results": {"notes": ["The rest of the states lies in shells that aren't named, such as most elements' outer s, or in no orbital, as between the atoms. At the conduction-band bottom it is so large that the named shells are a poor description. Most metals' empty p shells aren't projected on, so their neighbours' counts and shares take in part of that weight.", "The remaining notes are on the crystal's structure and ground state.", "The crystal's relaxation began in space group Pna2_1 with 28 atoms in the primitive cell, and ended within 0.03 Å of the higher symmetry of space group Pnma.", "Learned potentials relaxed some other structures of this formula and put them higher, and DFT didn't calculate them, so one may still be lower."]}, "run_times": {"this_property": ["Our DFT code, r²SCAN single point with density of states (28 atoms, 60 k-points, 495-point k-mesh for the density of states): 63 s on 16 vCPUs (AMD EPYC)."]}}